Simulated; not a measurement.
{"formula": "MgHfSb", "space_group": "P4/nmm", "property": "relaxed structure and formation energy", "method": {"name": "r²SCAN", "program": "dft", "known_error": "On compounds other than oxides and halides in our tests, it missed measured formation enthalpies by 0.06 eV per atom and volumes by 1.6% on average. Its competing phases and elements may have used one too. Put on one zero, their energies agreed within 0.13 meV per atom in nine of ten, but about one magnetic run in fifty ended in another state."}, "notes": ["A learned potential took the relaxation's first steps, and DFT finished it. No distortion of lower symmetry was looked for, except any that an order of spins or orbitals brings, so the crystal may be unstable against one.", "The values with spin–orbit coupling rest on a further run, with no atom moved. All the others leave it out.", "The hull is built from a list of measured and predicted phases of these elements, in the same method. Most of those were relaxed by a learned potential and then loosely by DFT, which in a few left the potential's cell as it was.", "In our tests the cohesive energies of 22 transition metals missed by 0.4 eV per atom on average, and a compound carries its elements' errors in proportion.", "The states at the Fermi level are averaged over about 0.1 eV.", "The formation energy is relative to hcp Mg, hcp Hf and rhombohedral Sb.", "Our list of phases has no other structure of this formula, so none was compared."], "structure": {"origin_choice": 2, "cell": {"a": 4.293, "c": 7.395}, "sites": [["Mg", "2c", 0.25, 0.25, 0.3206], ["Hf", "2a", 0.75, 0.25, 0], ["Sb", "2c", 0.25, 0.25, 0.7116]], "relaxed_in": "r²SCAN", "before_relaxation": {"source": "a calculated one from the Open Quantum Materials Database", "space_group": "P4/nmm", "origin_choice": 2, "cell": {"a": 4.32, "c": 7.385}, "sites": [["Mg", "2c", 0.25, 0.25, 0.3185], ["Hf", "2a", 0.75, 0.25, 0], ["Sb", "2c", 0.25, 0.25, 0.711]]}}, "values": {"formation_energy_eV_per_atom": -0.519, "energy_above_hull_meV_per_atom": 0, "cohesive_energy_eV_per_atom": 4.06, "band_gap_eV": 0.0, "states_at_fermi_level_per_eV_per_atom": 0.23, "unenhanced_sommerfeld_coefficient_mJ_per_K2_per_mol_of_atoms": 0.55, "density_g_per_cm3": 7.91, "volume_Å3_per_atom": 22.72, "magnetic_order": "none", "formation_energy_with_spin_orbit_eV_per_atom": -0.516, "band_gap_with_spin_orbit_eV": 0.0, "states_at_fermi_level_with_spin_orbit_per_eV_per_atom": 0.24, "dimensions_of_bonding": 3, "is_polar": false, "nearest_neighbours_Å": {"Mg–Sb": 2.89, "Hf–Sb": 3.03}, "neighbours": {"Mg": "5 Sb (1 at 2.89 and 4 at 3.04 Å) and 4 Hf at 3.20 Å", "Hf": "4 Sb at 3.03 Å, 4 Hf at 3.04 Å and 4 Mg at 3.20 Å", "Sb": "5 Mg (1 at 2.89 and 4 at 3.04 Å) and 4 Hf at 3.03 Å"}, "lowest_mixture_of_other_formulas": [{"formula": "Mg3Sb2", "space_group": "Ia-3", "share_of_atoms": 0.556, "formation_energy_eV_per_atom": -0.517, "structure_is_from": "the Materials Project"}, {"formula": "Hf3Sb", "space_group": "I-4", "share_of_atoms": 0.444, "formation_energy_eV_per_atom": -0.439, "structure_is_from": "the Materials Project"}], "energy_above_that_mixture_meV_per_atom": -36}, "notes_on_the_results": {"notes": ["The Mg₃Sb₂ in the mixture lies 21 meV per atom below its usual form, which is in space group P-3m1 (COD 1539534).", "The relaxed crystal is itself among the listed phases, one from OQMD.", "No lower state came from starting with parallel spins. The first, coarse run had moments, which died in the relaxation.", "Its electrons could fill whole bands, but these overlap the next by at least 1.84 eV."]}, "run_times": {"relaxation_and_ground_state": ["The learned potential PET-MAD, first guess at the structure, which DFT may not use (6 atoms): 10 s on 4 vCPUs (AMD EPYC).", "r²SCAN single point, 5 runs (6 atoms): from 6 s (64 k-points, spin-polarised) to 20 s (256 k-points, spin-polarised, light settings) on 4 vCPUs (AMD EPYC), summing to 55 s.", "r²SCAN relaxation, 3 runs (6 atoms): from 8 s (640 k-points, 4 steps) to 13 s (294 k-points, spin-polarised, 5 steps) on 16 vCPUs (AMD EPYC), summing to 33 s.", "r²SCAN single point with band energies (6 atoms, 384 k-points, bands at 165 k-points): 13 s on 4 vCPUs (AMD EPYC).", "r²SCAN single point with density of states (6 atoms, 128 k-points, 1,024-point k-mesh for the density of states): 15 s on 4 vCPUs (AMD EPYC).", "r²SCAN+SOC single point with density of states (6 atoms, 128 k-points, 1,024-point k-mesh for the density of states): 17 s on 16 vCPUs (AMD EPYC).", "Together these used 20 vCPU-minutes."]}}